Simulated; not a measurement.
{"formula": "PtCd4", "space_group": "Im-3m", "property": "relaxed structure and formation energy", "method": {"name": "r²SCAN", "program": "dft", "known_error": "On alloys and other crystals with few anions or none in our tests, it missed measured formation enthalpies by 0.05 eV per atom and volumes by 1.5% on average. Its competing phases and elements may have used any of our builds. Put on one zero, their energies agreed within 0.13 meV per atom in nine of ten, but about one magnetic run in fifty ended in another state."}, "notes": ["A learned potential took the relaxation's first steps, and DFT finished it. No distortion of lower symmetry was looked for, except any that an order of spins or orbitals brings, so the crystal may be unstable against one.", "The values with spin–orbit coupling rest on a further run, with no atom moved. All the others leave it out.", "The hull is built from a list of measured and predicted phases of these elements, in the same method. Most of those were relaxed by a learned potential and then loosely by DFT, which in a few left the potential's cell as it was.", "In our tests the cohesive energies of 22 transition metals missed by 0.4 eV per atom on average, and a compound carries its elements' errors in proportion.", "The states at the Fermi level are averaged over about 0.1 eV.", "The formation energy is relative to fcc Pt and hcp Cd.", "Our list of phases has no other structure of this formula, so none was compared."], "values": {"formation_energy_eV_per_atom": -0.263, "energy_above_hull_meV_per_atom": 0, "cohesive_energy_eV_per_atom": 2.26, "band_gap_eV": 0.0, "states_at_fermi_level_per_eV_per_atom": 0.23, "unenhanced_sommerfeld_coefficient_mJ_per_K2_per_mol_of_atoms": 0.54, "density_g_per_cm3": 8.87, "volume_Å3_per_atom": 24.15, "magnetic_order": "none", "formation_energy_with_spin_orbit_eV_per_atom": -0.254, "band_gap_with_spin_orbit_eV": 0.0, "states_at_fermi_level_with_spin_orbit_per_eV_per_atom": 0.21, "dimensions_of_bonding": 3, "is_polar": false, "nearest_neighbours_Å": {"Pt–Cd": 2.7}, "neighbours": {"Pt": "8 Cd at 2.70 Å [cube]", "Cd": "2 Pt at 2.70 Å (180° apart) and 6 Cd at 3.11 Å"}, "lowest_mixture_of_other_formulas": [{"formula": "PtCd3", "space_group": "Pnma", "share_of_atoms": 0.533, "formation_energy_eV_per_atom": -0.304, "structure_is_from": "Alexandria"}, {"formula": "PtCd6", "space_group": "Cmcm", "share_of_atoms": 0.467, "formation_energy_eV_per_atom": -0.19, "structure_is_from": "Alexandria"}], "energy_above_that_mixture_meV_per_atom": -12}, "structure": {"cell": {"a": 6.227}, "sites": [["Pt", "2a", 0, 0, 0], ["Cd", "8c", 0.25, 0.25, 0.25]], "relaxed_in": "r²SCAN", "before_relaxation": {"source": "a calculated one from the Open Quantum Materials Database", "space_group": "Im-3m", "cell": {"a": 6.275}, "sites": [["Pt", "2a", 0, 0, 0], ["Cd", "8c", 0.25, 0.25, 0.25]]}}, "notes_on_the_results": {"notes": ["The relaxed crystal is itself among the listed phases, one built by analogy with a form of PtHg₄.", "No lower state came from starting with parallel spins.", "It has no gap, as the valence and conduction bands overlap, by at least 0.51 eV.", "With spin–orbit coupling it has no gap, as the valence and conduction bands overlap by at least 0.52 eV. Without it there is none, as they overlap by at least 0.51 eV. The two overlaps come from different k-points, so a change in them needn't all be the coupling's."]}, "run_times": {"relaxation_and_ground_state": ["The learned potential PET-MAD, first guess at the structure, which DFT may not use (5 atoms): 14 s on 4 vCPUs (AMD EPYC).", "r²SCAN single point, 5 runs (5 atoms): from 7 s (7×7×7 k-mesh, light settings) to 10 s (7×7×7 k-mesh, spin-polarised, light settings) on 4 vCPUs (Intel Xeon), summing to 45 s.", "r²SCAN relaxation (5 atoms, 7×7×7 k-mesh, 5 steps): 9 s on 4 vCPUs (Intel Xeon).", "r²SCAN single point with band energies, 3 runs (5 atoms, 8×8×8 k-mesh): from 9 s (bands at 18 k-points) to 23 s (bands at 234 k-points) on 4 vCPUs (Intel Xeon), summing to 45 s.", "r²SCAN single point with density of states (5 atoms, 6×6×6 k-mesh, 12×12×12 k-mesh for the density of states): 10 s on 4 vCPUs (Intel Xeon).", "r²SCAN+SOC single point with density of states (5 atoms, 6×6×6 k-mesh, 12×12×12 k-mesh for the density of states): 10 s on 16 vCPUs (Intel Xeon).", "r²SCAN+SOC single point with band energies (5 atoms, 6×6×6 k-mesh, bands at 9 k-points): 17 s on 4 vCPUs (Intel Xeon).", "Together these used 12 vCPU-minutes."]}}